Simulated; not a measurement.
{"formula": "Hf3Ge2", "space_group": "P4/mbm", "property": "relaxed structure and ground state", "method": {"name": "HSEsol", "program": "dft", "in_general": "The crystal is relaxed with density functional theory in a plane-wave PAW code, using HSEsol, a hybrid of PBEsol with a quarter of exact exchange at short range, with spin. DFT starts from a learned potential's guess (PET-MAD or PET-OMat) where that lies near the starting structure, and from the starting structure too where the guess goes far. A few collinear magnetic orders are tried wherever a moment survives, and the relaxation keeps the starting symmetry unless such an order lowers it. All this is at 0 K, for perfectly ordered crystals, without zero-point energy, spin–orbit coupling, a Hubbard U or long-range dispersion forces. Here r²SCAN relaxes each crystal first and searches its magnetic orders. HSEsol then relaxes it again on a coarser k-mesh, and its energy is corrected to the usual mesh by the change that r²SCAN shows between the two. In HSE06, where we tested it, that leaves an error of about 2 meV per atom in an insulator, and up to 20 in a metal. Where both functionals give a crystal no moments and a gap of over 0.15 eV, and r²SCAN shows that the coarser mesh displaces its structure, that is corrected in the same way.", "caveats": ["HSEsol keeps HSE06's screening length, which HSE06's authors chose partly by its agreement with 13 solids' measured band gaps."]}, "notes": ["HSEsol began from r²SCAN's result, and ran on a coarser k-mesh. Its energy is corrected to the usual mesh by the change that r²SCAN shows between the two, which in a metal leaves it uncertain by 5 to 20 meV per atom."], "values": {"volume_Å3_per_atom": 18.39, "density_g_per_cm3": 12.29, "formation_energy_eV_per_atom": -0.829, "band_gap_eV": 0.0, "magnetic_order": "none"}, "structure": {"cell": {"a": 7.066, "c": 3.684}, "sites": [["Hf", "2a", 0, 0, 0], ["Hf", "4h", 0.1701, 0.6701, 0.5], ["Ge", "4g", 0.3695, 0.8695, 0]], "relaxed_in": "HSEsol", "starting_structure": "a calculated one from the Materials Project", "before_relaxation": {"space_group": "P4/mbm", "cell": {"a": 7.1, "c": 3.701}, "sites": [["Hf", "2a", 0, 0, 0], ["Hf", "4h", 0.17, 0.67, 0.5], ["Ge", "4g", 0.3695, 0.8695, 0]]}}, "notes_on_the_results": {"notes": ["Relaxed Hf₃Ge₂: space group P4/mbm, 10 atoms in the primitive cell, 18.39 Å³ per atom, 12.29 g/cm³", "Neighbours: Hf1 has 4 Ge at 2.77 Å and 10 Hf (8 at 3.20 and 2 at 3.68 Å). Hf2 has 6 Ge (2 at 2.71 and 4 at 2.83 Å) and 5 Hf (4 at 3.20 and 1 at 3.40 Å). Ge has 1 Ge at 2.61 Å and 8 Hf (2 at 2.71, 2 at 2.77 and 4 at 2.83 Å).", "Formation energy: −0.829 eV per atom, from hcp Hf (space group P6_3/mmc) and Ge (space group Fd-3m).", "Magnetism: no moments. No lower state with moments came from a search in r²SCAN.", "r²SCAN had relaxed the crystal to 18.75 Å³ per atom.", "Band gap (HSEsol): none, so it is a metal."]}, "run_times": {"this_calculation": ["r²SCAN single point, 10 runs (10 atoms): from 8 s (180 k-points, light settings) to 22 s (450 k-points) on 4 vCPUs (AMD EPYC), summing to 2.3 min.", "r²SCAN single point, 4 runs (spin-polarised, light settings): from 10 s (10 atoms, 180 k-points) to 20 s (20 atoms, 96 k-points) on 16 vCPUs (AMD EPYC), summing to 67 s.", "r²SCAN relaxation, 2 runs (10 atoms, 192 k-points, spin-polarised, 5 steps): 16 s each on 16 vCPUs (AMD EPYC).", "HSEsol relaxation (10 atoms, 64 k-points, 5 steps): 2.8 min on 16 vCPUs (AMD EPYC).", "Together these used 80 vCPU-minutes."]}}